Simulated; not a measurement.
{"formula": "ZnSiP2", "space_group": "I-42d", "property": "the electronic and static permittivities, Born charges and optical vibrations at Γ", "method": {"name": "the dielectric response, starting from the crystal as relaxed in HSE06", "program": "our DFT code", "run_in": "HSE06", "by_quantity": ["birefringence: HSE06, of the electrons alone, at long wavelengths; in size", "refractive index: HSE06, of the electrons alone, at long wavelengths"], "in_general": "Perturbation theory gives the electronic permittivity and, except in most magnets, the Born charges. Where it can't take the ground state's functional, another stands in. Harmonic vibrations give the ions' part. Against measurements, r²SCAN's electronic permittivity was typically 5% off (HSE06's 2%), at worst 31% high or 66% low, and the top frequency 3%. Across 120 crystals, r²SCAN's static permittivity was typically 4% off below 20, and 21% above. Our DFT code gives the electrons' response and force constants. A repeat uses VASP. Our own scripts take slopes where runs give only forces or Berry phases, impose symmetry and sum rules, find the modes, and apply Gonze and Lee's formulas.", "caveats": ["Our DFT code calculated the response to a field and the vibrations at Γ by perturbation theory in HSE06, for the relaxed crystal. The force constants come from a coarser k-mesh than usual, and are corrected by the change that r²SCAN shows between the two. The field's k-mesh was a little too coarse. So the response is corrected by two thirds of the change that r²SCAN shows from that mesh to a converged one, since HSE06's electronic permittivity changed by about that share in our tests."]}, "structure": {"cell": {"a": 5.404, "c": 10.46}, "sites": [["Zn", "4a", 0, 0, 0], ["Si", "4b", 0, 0, 0.5], ["P", "8d", 0.2699, 0.25, 0.125]], "relaxed_in": "HSE06", "starting_structure": "a calculated one from the Open Quantum Materials Database"}, "values": {"electronic_permittivity": 8.86, "static_permittivity": 10.6, "refractive_index": 2.976, "birefringence": 0.007, "lowest_optical_vibration_at_Γ_in_cm⁻¹": 107, "highest_vibration_at_Γ_without_the_longitudinal_shift_in_cm⁻¹": 499, "highest_vibration_at_Γ_with_the_longitudinal_shift_in_cm⁻¹": 523}, "notes_on_the_results": {"notes": ["Our DFT code calculated the response to a field and the vibrations at Γ by perturbation theory in HSE06, for the relaxed crystal. The force constants come from a coarser k-mesh than usual, and are corrected by the change that r²SCAN shows between the two. The field's k-mesh was a little too coarse. So the response is corrected by two thirds of the change that r²SCAN shows from that mesh to a converged one, since HSE06's electronic permittivity changed by about that share in our tests. Uncorrected, its mean is 8.73.", "Electronic permittivity ε∞, with the ions held: 8.84 in the plane of a and b and 8.88 along c, with a mean of 8.86. Well below the gap and above the vibrations, the mean gives a refractive index of 2.976, and the birefringence is 0.007, with the higher index for a field along c.", "Born charges in e, as means over directions: Zn +1.73 (principal values +1.51, +1.83 and +1.83), Si +2.16, P −1.94.", "Static permittivity, with the ions free and the cell held: 10.7 in the plane of a and b and 10.6 along c, with a mean of 10.6. Of the 1.78 that the ions add to the mean, 0.55 comes from the vibration at 498 cm⁻¹ (kinetic energy 56% Si and 44% P), 0.30 from that at 345 cm⁻¹ (82% P and 14% Zn) and 0.26 from that at 499 cm⁻¹ (53% P and 47% Si). The lowest vibration that adds 0.1 or more is at 187 cm⁻¹ (37% Zn, 33% P and 31% Si), and adds 0.22. The polar vibrations' mean frequency, weighted by what each adds and taken over inverse squares, is 327 cm⁻¹.", "Optical vibrations at Γ, without the longitudinal shift, in cm⁻¹: 107* (×2), 133, 149*, 187* (×2), 263* (×2), 323* (×2), 324, 336, 339, 345*, 392, 466* (×2), 470, 498* (×2), 499*. Those marked * are infrared-active. The lowest one's kinetic energy is 75% Zn and 21% P, and the highest one's 53% P and 47% Si. With the field that a long polar wave brings, the highest frequency in any direction is 523 cm⁻¹, and that vibration's kinetic energy is 56% Si and 44% P."]}, "run_times": {"this_calculation": ["Our DFT code, HSE06 DFPT Γ-point phonons with their ground state (8 atoms, 75 k-points): 7.1 min on 16 vCPUs (Intel Xeon).", "Our DFT code, r²SCAN DFPT Γ-point phonons with their ground state, 2 runs (8 atoms): 18 s (75 k-points) and 21 s (5×5×5 k-mesh) on 16 vCPUs (AMD EPYC).", "Our DFT code, HSE06 single point (8 atoms, 32 k-points): 14 s on 16 vCPUs (Intel Xeon).", "Our DFT code, HSE06 DFPT permittivity and Born charges with their ground state (8 atoms, 32 k-points): 3.1 min on 16 vCPUs (Intel Xeon).", "Our DFT code, HSE06 DFPT permittivity and Born charges with their ground state (8 atoms, 147 k-points): 17 min on 32 vCPUs (Intel Xeon).", "Our DFT code, r²SCAN DFPT permittivity and Born charges with their ground state (8 atoms, 32 k-points): 35 s on 4 vCPUs (Intel Xeon).", "Our DFT code, r²SCAN DFPT permittivity and Born charges with their ground state, 2 runs (8 atoms): 20 s (147 k-points) and 55 s (5×5×5 k-mesh, 6×6×6 k-mesh for the field's response in a reduced basis) on 16 vCPUs (AMD EPYC).", "Together these used 12 vCPU-hours."]}}